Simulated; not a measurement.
{"formula": "CeRu4Sb12", "space_group": "Im-3", "property": "relaxed structure and ground state", "method": {"name": "r²SCAN+D4", "program": "dft", "in_general": "The crystal is relaxed with density functional theory in a plane-wave PAW code, using r²SCAN+D4, with spin. That is r²SCAN, a meta-GGA functional, with the D4 correction for dispersion forces. DFT starts from a learned potential's guess (PET-MAD or PET-OMat) where that lies near the starting structure, and from the starting structure too where the guess goes far. A few collinear magnetic orders are tried wherever a moment survives, and the relaxation keeps the starting symmetry unless such an order lowers it. All this is at 0 K, for perfectly ordered crystals, without zero-point energy, spin–orbit coupling or a Hubbard U. D4 adds an attraction between pairs of atoms, whose strength goes by their elements, their numbers of neighbours and their estimated charges, and a term for triples. For many elements the pairs' strength can change abruptly with the number of neighbours, which put steps of up to 40 meV per atom in the energies of their measured crystals as we scaled the cells. Such steps turned up with Be, Na, Mg, K, Ca, Cr, Mn, Fe, Co, Ni, Rb, Sr, Tc, Ru, Pd, In, Sn, Cs, Ba, Eu, Re, Os, Tl and Pb, though seldom with some of them. Smaller ones, of up to about 7 meV per atom, also turned up with some of the other elements, most often Mo and W."}, "notes": ["r²SCAN leaves the 4f electron of trivalent Ce at the Fermi level, which can make an insulator a metal. A partly filled 4f shell has several states in r²SCAN, and a calculation can end in one that is up to 0.1 eV per atom above the lowest.", "The dispersion term of r²SCAN+D4 can change abruptly with an atom's number of neighbours. As we scaled measured crystals' cells, this put steps of up to 19 meV per atom in the energies of some with Ru. We didn't check this crystal or its elements' references for such a step. One could make its cell and energy wrong."], "structure": {"cell": {"a": 9.295}, "sites": [["Ce", "2a", 0, 0, 0], ["Ru", "8c", 0.25, 0.25, 0.25], ["Sb", "24g", 0, 0.1578, 0.3411]], "relaxed_in": "r²SCAN+D4", "starting_structure": "a calculated one from the Materials Project", "before_relaxation": {"space_group": "Im-3", "cell": {"a": 9.377}, "sites": [["Ce", "2a", 0, 0, 0], ["Ru", "8c", 0.25, 0.25, 0.25], ["Sb", "24g", 0, 0.158, 0.3383]]}}, "values": {"volume_Å3_per_atom": 23.62, "density_g_per_cm3": 8.29, "formation_energy_eV_per_atom": -0.408, "band_gap_eV": 0.0, "magnetic_order": "antiferromagnetic", "net_spin_moment_μB_per_formula_unit": 0.0, "largest_atomic_spin_moment_μB": 1.04}, "notes_on_the_results": {"notes": ["Relaxed CeRu₄Sb₁₂: space group Im-3, 17 atoms in the primitive cell, 23.62 Å³ per atom, 8.29 g/cm³", "Neighbours: Ce has 12 Sb at 3.49 Å [distorted icosahedron]. Ru has 6 Sb at 2.62 Å [octahedron, angles 84 to 96°]. Sb has 2 Ru at 2.62 Å (125° apart), 2 Sb at 2.93 and 2.95 Å and 1 Ce at 3.49 Å.", "Formation energy: −0.408 eV per atom, from fcc Ce (space group Fm-3m), hcp Ru (space group P6_3/mmc) and rhombohedral Sb (space group R-3m).", "Magnetism: antiferromagnetic, with no net moment. Spins are opposed in all of the Ce–Ce pairs at 8.05 Å and in none at 9.29 Å. The spins form alternating (100) layers, 4.6 Å apart. The moments within atomic spheres, whose radii are about 0.4 of each atom's shortest bond and so grow with it, are Ce ±1.04 μB.", "This is the lowest state found from four collinear starts. On the structure relaxed from parallel spins, rougher runs with fewer k-points give the states these energies in meV per Ce, by the share of Ce–Ce pairs that are opposed: this order (all at 8.05 Å), −17.0; half at 8.05 Å, −6.1; parallel, 0; no moments, +163. With the full k-points, and relaxed only where that promised a gain, this state lies 12.8 meV per Ce below parallel spins. This order promised next to none, so its structure is the one to which the parallel start relaxed.", "Band gap (r²SCAN+D4): none, as the valence and conduction bands overlap, by at least 0.12 eV. The density of states at the Fermi level, averaged over about 0.1 eV, is 0.29 per eV per atom."]}, "run_times": {"this_calculation": ["r²SCAN+D4 single point, 4 runs (17 atoms): from 24 s (5×5×5 k-mesh, light settings) to 5.3 min (108 k-points, spin-polarised, light settings) on 4 vCPUs, summing to 11 min.", "r²SCAN+D4 single point, 5 runs (spin-polarised): from 43 s (34 atoms, 54 k-points, light settings) to 7.5 min (34 atoms, 108 k-points) on 16 vCPUs, summing to 13 min.", "r²SCAN+D4 relaxation (17 atoms, 5×5×5 k-mesh, spin-polarised, 5 steps): 67 s on 16 vCPUs (AMD EPYC).", "r²SCAN+D4 single point with band energies, 3 runs (34 atoms, 108 k-points, spin-polarised): from 4.8 min (bands at 10 k-points) to 6.1 min (bands at 16 k-points) on 16 vCPUs, summing to 17 min.", "Together these used 8.8 vCPU-hours."]}}